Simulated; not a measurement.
{"formula": "YAu11Ga", "space_group": "C2/m", "property": "electric field gradients and quadrupole couplings", "method": {"name": "r²SCAN", "program": "dft", "known_error": "These runs use's own PAW data, which differ from the ground state's."}, "notes": ["The gradients are for atoms at rest. Vzz is the tensor's principal value of largest size. A coupling is the size of eQVzz/h, for the isotope's tabulated quadrupole moment Q (Stone, IAEA, INDC(NDS)-0833, 2021). A site's number counts its element's sites in the structure's order.", "Spin–orbit coupling is left out, which can move the gradients at and beside Au. In our tests it moved some heavy elements' by next to nothing, and Bi's in Bi₂Se₃ by over half."], "caution": "Some of these results are doubtful; see the notes after them.", "values": {"sites": {"Y": {"Vzz_1e21_V_per_m2": -1.58, "asymmetry": 0.26}, "Au1": {"Vzz_1e21_V_per_m2": 11.8, "asymmetry": 0.96, "Vzz_axis": "at 51° to its shortest bond (to Ga)", "isotope": "197Au", "quadrupole_coupling_size_MHz": 155, "highest_NQR_line_MHz": 88.8}, "Au2": {"Vzz_1e21_V_per_m2": -15.4, "asymmetry": 0.83, "Vzz_axis": "at 25° to its shortest bond (to Au)", "isotope": "197Au", "quadrupole_coupling_size_MHz": 204, "highest_NQR_line_MHz": 113}, "Au3": {"Vzz_1e21_V_per_m2": -15.0, "asymmetry": 0.18, "Vzz_axis": "at 35° to its shortest bond (to Ga)", "isotope": "197Au", "quadrupole_coupling_size_MHz": 199, "highest_NQR_line_MHz": 99.9}, "Au4": {"Vzz_1e21_V_per_m2": -13.0, "asymmetry": 0.75, "Vzz_axis": "towards a neighbouring Au", "isotope": "197Au", "quadrupole_coupling_size_MHz": 173, "highest_NQR_line_MHz": 94.0}, "Ga": {"Vzz_1e21_V_per_m2": -8.86, "asymmetry": 0.15, "isotope": "69Ga", "quadrupole_coupling_size_MHz": 36.6, "highest_NQR_line_MHz": 18.4}}}, "structure": {"cell": {"a": 5.445, "b": 13.612, "c": 6.939, "beta": 108.8}, "sites": [["Y", "2a", 0, 0, 0], ["Au", "2c", 0, 0, 0.5], ["Au", "4e", 0.25, 0.25, 0], ["Au", "8j", 0.0722, 0.3969, 0.2151], ["Au", "8j", 0.1462, 0.1724, 0.3493], ["Ga", "2d", 0, 0.5, 0.5]], "relaxed_in": "r²SCAN", "starting_structure": "a calculated one from the Alexandria database"}, "ground_state": {"method": "r²SCAN", "program": "dft", "energy_above_hull_meV_per_atom": 59, "magnetic_order": "none"}, "notes_on_the_results": {"notes": ["By Löwdin's projections in the DFT code, Au2's d orbitals hold 9.73 electrons, and dxy + dx²−y² − (dxz + dyz)/2 − dz² is +0.02, with z along the axis of Vzz; Au3's d orbitals hold 9.71 electrons, and dxy + dx²−y² − (dxz + dyz)/2 − dz² is +0.04, with z along the axis of Vzz; Au4's d orbitals hold 9.77 electrons, and dxy + dx²−y² − (dxz + dyz)/2 − dz² is +0.01, with z along the axis of Vzz. These counts move charge from anions to cations, so they compare only between sites with like neighbours, and to about 0.03 electron. A positive imbalance makes Vzz more positive, but uneven p orbitals, which aren't counted, often outweigh it.", "The gradient at Au1, Au2, Au3 and Au4 is less sure than the known error says. Those of linear gold(I) were 11 to 38% too small, and those of square-planar gold(III) up to 1.9 mm/s off, most of all where the measured one is near zero.", "At Y and Ga, a coarser mesh of k-points may change the gradient by up to a quarter, or by 0.04 × 10²¹ V/m² where it is small.", "Where the asymmetry is near 1, Vzz's sign and axis say little."]}, "run_times": {"this_property": ["r²SCAN single point with electric field gradients (13 atoms, 864 k-points): 1.7 min on 16 vCPUs (Intel Xeon).", "r²SCAN single point with electric field gradients on a coarser k-mesh as a check (13 atoms, 420 k-points): 63 s on 4 vCPUs (Intel Xeon).", "r²SCAN single point (13 atoms, 420 k-points): 38 s on 16 vCPUs (Intel Xeon).", "Together these used 42 vCPU-minutes."]}}